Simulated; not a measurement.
{"formula": "Li5TlO4", "space_group": "P4_2/nmc", "property": "point defect", "of": {"defect": "Sn on Tl's site"}, "method": {"name": "HSE06 supercell at one k-point, with the atoms held where r²SCAN left them after a search in PBEsol, and corrected for its size", "program": "VASP 6.6.1, with our DFT code for the band gap and the permittivities, and pydefect 0.10.1 for the correction"}, "notes": ["Charges from +1 to −1 were calculated, in a supercell of 160 atoms whose images lie 9.4 Å apart. There, at one mean-value k-point, away from Γ, VASP relaxed ten defect structures with PBEsol, and then, with r²SCAN, the best at each charge that the defect held. A relaxation stops, often at its first step in the second functional, once it is predicted to gain under 4 meV more in the first or 8 meV in the second, and that gain is counted. One that runs out of steps may have up to 50 meV left. The size correction (after Kumagai and Oba) uses a static permittivity of 9.1 to 12.4 by axis.", "Only the nearest neighbours are listed, so longer bonds may be left out.", "In such a compound of Tl, HSE06's gap may be too wide as well as too narrow, and the levels' depths err with it.", "The remaining notes are on the crystal's structure and ground state.", "The gap in r²SCAN is typically 20 to 30% too narrow, by our tests."], "caution": "Some of these results are doubtful; see the notes after them.", "structure": {"origin_choice": 2, "cell": {"a": 13.197, "c": 4.707}, "sites": [["Li", "2a", 0.75, 0.25, 0.75], ["Li", "2b", 0.75, 0.25, 0.25], ["Li", "4d", 0.25, 0.25, 0.1543], ["Li", "8f", -0.0113, 0.0113, 0.25], ["Li", "8f", 0.1204, 0.8796, 0.25], ["Li", "16h", 0.11, 0.1413, 0.6849], ["Tl", "8g", 0.25, 0.5231, 0.7113], ["O", "8g", 0.25, 0.1338, 0.9117], ["O", "8g", 0.25, 0.6359, 0.0238], ["O", "16h", 0.0101, 0.1143, 0.9699]], "relaxed_in": "r²SCAN", "starting_structure": "a measured one from the Crystallography Open Database"}, "values": {"host_band_gap_eV": 3.3, "stable_charges": [1, 0], "further_charges_may_be_stable": true, "transition_levels": [{"charges": "+1/0", "above_valence_band_eV": null, "below_conduction_band_eV": null}]}, "ground_state": {"method": "r²SCAN", "program": "our DFT code", "energy_above_hull_meV_per_atom": 0, "magnetic_order": "none"}, "notes_on_the_results": {"notes": ["VASP then ran HSE06 on two of the defect's structures and on the perfect cell, with the atoms held. Those are the states that were stable in r²SCAN or might become so, and the hybrid hasn't tested any other charge. The valence-band top is the perfect cell's highest level, moved by r²SCAN's step from its k-point to the true top, and the gap of 3.3 eV is HSE06's by our DFT code. These values leave out spin–orbit coupling, which hardly changes the ground state's gap.", "As the Fermi level rises through the gap, the defect's charge goes from +1 to 0. (+1/0) isn't settled: at a charge of 0, the study in r²SCAN, with self-interaction taken out, traps its electron, and the hybrid binds it less than that study does, and by under 0.6 eV if at all, on a structure from that study. It isn't known whether the defect can turn negative.", "Counting from the valence-band top, the study from r²SCAN's energies, in the same gap, has (+1/0) at 2.94 eV. That study's energy at a charge of 0 isn't plain r²SCAN's, whose self-interaction tends to spread a carrier. The trapped electron's energy is taken from its orbital, as calculated in the same structure without that carrier. Not all of that study's levels are settled.", "At a charge of +1, it has 4 O at 1.96 to 2.03 Å, where Tl had 4 O at 2.09 to 2.28 Å.", "With self-interaction taken out, the study in r²SCAN traps an electron 0.36 eV from the conduction-band bottom, at a charge of 0. Methods can differ by half an eV or more on such a carrier, even on one structure.", "At a charge of −1 the extra electrons spread widely from each of the search's usual starting structures that settled in PBEsol, whose conduction band lies too low. So four distorted starting structures were relaxed again at a k-point where that band lies 0.53 eV higher. None gave a settled structure with those electrons localised in the gap. A DX centre isn't ruled out.", "These further numbers aren't settled. A state at a charge of 0 isn't counted, since a carrier is bound less than in r²SCAN with its self-interaction taken out. If it is counted, then by HSE06's own states, at +1 and 0, (+1/0) lies 0.24 eV inside the conduction band. The energy of so spread an electron depends on the cell. At its one k-point, the perfect crystal's lowest empty level lies 0.28 eV above the conduction-band bottom, and the electron gains up to 0.08 eV by exchange with itself.", "No starting structure put a second electron into the first one's distortion, so a state with two may lie lower than any here, which would deepen its level or add one."], "on_the_method": {"known_error": "Twenty donors' levels were 0.13 eV from measured ones on average, but the eight deeper than 0.1 eV were 0.3 off and the worst 1.2."}}, "run_times": {"this_property": ["Our DFT code, HSE06 single point with band energies (80 atoms, 12 k-points, bands at 2 k-points): 6.7 min on 32 vCPUs (Intel Xeon).", "Our DFT code, r²SCAN single point with band energies (80 atoms, 32 k-points, bands at 4 k-points): 31 s on 16 vCPUs (Intel Xeon).", "Our DFT code, r²SCAN DFPT Γ-point phonons, permittivity and Born charges with their ground state (80 atoms, 16 k-points, further k-points of its own for the field's response): 6.9 min on 16 vCPUs (Intel Xeon).", "pydefect, finite-size charge corrections, 15 runs: 3 to 20 s each on 4 vCPUs, summing to 92 s.", "Its runs, timed or not, include those on the perfect crystal, and the semilocal search for the defect's structures."]}}